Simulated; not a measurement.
{"formula": "Zr3Au5", "space_group": "P4/mmm", "property": "plasma frequency and Fermi velocity", "method": {"name": "r²SCAN", "program": "The DFT code and BoltzTraP2 26.3.1", "known_error": "In our tests on 28 metals, its plasma frequencies missed the measured ones by 13% in the median and were mostly too high, most of all in the magnets Fe and FeSn, at 1.7 and 2.6 times the measured."}, "notes": ["BoltzTraP2 interpolated the bands from 889 irreducible k-points. The sums over the Fermi surface are at 300 K, without spin–orbit coupling. The plasma frequency is Drude's, unscreened. All electrons are taken to have one mean free path λ, which isn't calculated. Correlations that make electrons heavier are left out.", "These are the figures of the magnetic order that is given, and can change much with that order."], "caution": "The crystal's structure or ground state is in some doubt; see the notes after the results.", "values": {"plasma_frequency_eV": 2.48, "rms_fermi_velocity_1e5_m_per_s": 3.13, "resistivity_times_mean_free_path_1e-16_ohm_m2": 27.0, "lowest_plasma_frequency_eV": 1.97, "highest_plasma_frequency_eV": 2.7, "resistivity_times_mean_free_path_along_best_axis_1e-16_ohm_m2": 23.2, "resistivity_times_mean_free_path_along_worst_axis_1e-16_ohm_m2": 40.0, "spin_polarisation_of_current_percent": -2}, "structure": {"cell": {"a": 3.555, "c": 12.084}, "sites": [["Zr", "1a", 0, 0, 0], ["Zr", "2h", 0.5, 0.5, 0.3648], ["Au", "1b", 0, 0, 0.5], ["Au", "2g", 0, 0, 0.2446], ["Au", "2h", 0.5, 0.5, 0.1223]], "relaxed_in": "r²SCAN", "starting_structure": "a calculated one from the Alexandria database"}, "ground_state": {"method": "r²SCAN", "program": "dft", "energy_above_hull_meV_per_atom": 37, "magnetic_order": "ferrimagnetic", "kind_of_order_is_decided_in_this_method": false}, "notes_on_the_results": {"notes": ["The plasma frequency is 2.70 eV in the ab plane and 1.97 along c, with a root mean square of 2.48.", "The resistivity times λ is 23.2 × 10⁻¹⁶ Ω m² in the ab plane and 40.0 along c, with a harmonic mean of 27.0.", "The mean plasma frequency is 1.73 eV for the majority spin and 1.77 eV for the minority spin, which add in squares. In these sums the two spins have 0.24 and 0.22 states per eV and atom, with root-mean-square velocities of 3.02 and 3.23 × 10⁵ m/s. With one relaxation time, the current's spin polarisation is 2%, in favour of the minority spin.", "The remaining notes are on the crystal's structure and ground state.", "The magnetic order is undecided, since the lowest states are too close to rank with confidence. DFT often gives a metal weak moments that the real one lacks, so this one's may not be real."]}, "run_times": {"this_property": ["r²SCAN single point with band energies, 8 runs (8 atoms, 576 k-points, spin-polarised): from 12 s (bands at 60 k-points) to 32 s (bands at 320 k-points) on 16 vCPUs (AMD EPYC), summing to 3.1 min.", "BoltzTraP2, band interpolation and Boltzmann transport, 4 runs (8 atoms): from 5 s (11 bands, 60 irreducible k-points) to 8 s (12 bands, 889 irreducible k-points) on 4 vCPUs (AMD EPYC), summing to 23 s.", "Together these used 51 vCPU-minutes."]}}